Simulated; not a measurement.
{"formula": "Rh3AgZn4", "space_group": "P4/mmm", "property": "optical response and colour of a metal", "method": {"name": "r²SCAN", "program": "dft", "known_error": "In our tests on 21 metals, its reflectance near 633 nm missed the measured one by 4 percentage points in the median, but by 19 to 28 in copper, TiN and AuAl₂, and in an earlier test by 38 in VN."}, "notes": ["The spectrum is that of independent particles, without local fields or spin–orbit coupling. The free electrons' damping isn't calculated, but taken as 0.1 eV. The transitions between bands are smeared by 0.1 eV, and their lifetimes, which would smooth peaks and dips, are left out.", "A reflectance is a flat surface's at normal incidence, and the colour is that of its mirror reflection in daylight. They and ε are means over polarisations. The film is free-standing and has that mean ε, and the sunlight is AM1.5G. The sphere is far smaller than the wavelength, and a value for a range is a mean over photon energy.", "The lowest plasmon is taken as the first energy at which ε₁ rises through zero with an ε₂ under 2, or under 5 if that zero is sharp."], "values": {"unscreened_plasma_energy_of_free_electrons_eV": 5.36, "least_unscreened_plasma_energy_over_polarisations_eV": 5.21, "polarisation_of_plasmon_and_onset": "none, as they are those of the mean ε", "lowest_plasmon_eV": null, "interband_onset_eV": null, "reflectance_percent": {"450 nm": 51, "550 nm": 56, "633 nm": 58, "650 nm": 59}, "permittivity_at_633_nm": {"ε1": -4.9, "ε2": 18}, "interband_ε2": {"0.5 eV": 27, "0.75 eV": 25, "1 eV": 25, "1.25 eV": 24, "1.5 eV": 23, "2 eV": 17, "3 eV": 8.9, "5 eV": 8.7}, "plasmonic_quality_−ε1/ε2_at_633_nm": 0.27, "colour_CIELAB": {"L*": 80, "a*": 0, "b*": 5, "C*": 5}, "sunlight_absorbed_by_an_opaque_piece_percent": 40, "daylight_through_a_10_nm_film_percent": 28, "width_of_hyperbolic_range_eV": 0.0, "absorption_of_a_small_sphere_in_water_um2_per_um3": {"400 to 700 nm": 21, "700 to 1350 nm": 5.8}, "mean_interband_ε2_from_800_to_2500_nm": 25}, "structure": {"cell": {"a": 4.244, "c": 6.089}, "sites": [["Rh", "1a", 0, 0, 0], ["Rh", "1b", 0, 0, 0.5], ["Rh", "1c", 0.5, 0.5, 0], ["Ag", "1d", 0.5, 0.5, 0.5], ["Zn", "4i", 0, 0.5, 0.2393]], "relaxed_in": "r²SCAN", "starting_structure": "a guess, made by putting other elements into another crystal's structure, and relaxing or resizing it with learned potentials"}, "ground_state": {"method": "r²SCAN", "program": "dft", "energy_above_hull_meV_per_atom": 0, "magnetic_order": "none"}, "notes_on_the_results": {"notes": ["The DFT code found the electrons' ground state again for the spectrum, with its own PAW datasets, at the structure that an earlier build had relaxed. The spectrum's ε₁ includes, at each photon energy, the part from the empty bands above those that are summed, and from the atoms' cores where their datasets allow that.", "The free electrons' plasma energy is 5.36 eV (5.4 across c and 5.2 along c). The mean ε₁ first rises through zero at 3.58 eV, but with an ε₂ of 7.7 that is too damped to count as a plasmon. The mean ε has no plasmon up to 24 eV.", "Up to 8 eV, the mean ε₂ of the transitions between bands has a local peak of 8.7 at 5.0 eV. It is already over 1 at 0.3 eV, the lowest energy that is looked at, so no onset is given.", "At 633 nm, depending on the polarisation, it reflects 60% across c and 55% along c, a contrast of 5 points.", "The absorption of a small sphere of it in water has no strong, clear peak between 0.5 and 5 eV, but rises to 49 μm² per μm³ by 5 eV. The sphere's plasmon needs ε₁ near −3.5 and a small ε₂.", "From 3.89 eV to 4.31 eV, ε₁ is negative for one polarisation and positive for another, and that is the widest of several such stretches. But to count as hyperbolic it has to be larger in size than ε₂ in both, and no such range is 0.05 eV wide. Within that stretch it comes nearest at 4.00 eV, where ε is 0.86 + 6.0i across c and −0.42 + 8.5i along c."]}, "run_times": {"this_property": ["r²SCAN single point with independent-particle optics (8 atoms, 490 k-points, 53 empty bands, k·p interpolation between 245 of the k-points): 32 s on 16 vCPUs (Intel Xeon)."]}}